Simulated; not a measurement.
{"material": "amorphous Si₆₈Ge₂₂Al₁₀ oxide", "family": "silicate glasses and oxynitrides", "design": {"base": "Si", "second": "Ge", "second_percent": 22, "third": "Al", "third_percent": 10, "fourth": null, "fourth_percent": 0, "nitrogen": 0}, "nominal_atomic_percent": {"Al": 3.39, "Ge": 7.46, "O": 66.1, "Si": 23.05}, "method": "One cell of this glass, which learned potentials quenched from the melt and DFT then relaxed. One cell's values scatter about the glass's. Springs kept the hot anions from pairing. So fast a quench leaves more disorder than a real glass has, and the composition may really crystallise or unmix. VASP then calculated the cells in r²SCAN+rVV10 at one k-point, without spin. A cell counts as relaxed if no force is over 0.15 eV/Å. A learned potential proposes how the ions follow a strain or a field, and directions in which it slides are pinned. That can leave one cell's modulus a fifth too high. The moduli are Voigt's averages, an upper bound. Neighbours are counted within 1.32 times the cation's usual distance to its three nearest anions, and their means are over the cations. The mean bond length averages each kind of bond's median. The formation energy is from the elements' crystals and molecules, whose runs had their own cutoff and k-meshes, with no correction. The electrons' responses are plain r²SCAN's. The spectrum is of independent electrons on a finer mesh, with the empty bands raised by HSE06's shift. Tauc's line is fitted where α is 30,000 to 200,000 per cm, and no gap is given where it ends well below the cells' lowest transitions. The index is at 633 nm, from ε∞ in a finite field, with that spectrum's dispersion.", "check_against_measurements": {"summary": "Against measurements on dense films and bulk glasses of oxides and oxynitrides, this method's mean error, and its root-mean-square error in a change, were: density 1% low and 5% (45 cases); Young's modulus 18% low and 21% (29 cases); index 1% high and 3% (34 cases); dielectric constant κ 3% low and 37% (76 cases); Tauc gap 13% low and 23% (31 cases, and 1 with no value). Over amorphous materials of all sorts, they were 1% high and 2% for 50 bond lengths, and 1% high and 13% for 53 coordination numbers. No formation energy or thermal conductivity was compared.", "properties": {"density": {"bar": "met", "least_change_taken_as_resolved": "12%"}, "Young's modulus": {"bar": "missed, with an error in a change of 21% (23% among films), against a bar of 11% and 64% for predicting no change", "least_change_taken_as_resolved": "26%"}, "refractive index": {"bar": "missed, with an error in a change of 4.1% among films, against a bar of 3.5% and 19% for predicting no change", "least_change_taken_as_resolved": "7%"}, "dielectric constant κ": {"bar": "missed, with an error in a change of 37% (45% among films), against a bar of 15% and 90% for predicting no change", "least_change_taken_as_resolved": "57%"}, "Tauc gap": {"bar": "missed, with an error in a change of 23%, against a bar of 9% and 39% for predicting no change", "least_change_taken_as_resolved": "26%"}, "mean bond length": {"bar": "missed, with an error in a change of 2.7% among films, against a bar of 2% and 22% for predicting no change", "least_change_taken_as_resolved": "4%"}, "mean coordination number": {"bar": "missed, with an error in a change of 13% (15% among films), against a bar of 10% and 69% for predicting no change", "least_change_taken_as_resolved": "17%"}}}, "atoms_in_the_cell": {"Al": 4, "Ge": 8, "O": 68, "Si": 23}, "density_g_per_cm3": 2.508, "youngs_modulus_gpa": 69.083, "mean_coordination": 4.057, "mean_bond_length_angstrom": 1.668, "formation_energy_ev_per_atom": -2.65, "bulk_modulus_gpa": 40.16, "shear_modulus_gpa": 28.469, "failures": [], "structure_from_the_learned_potential": {"cubic_cell_side_angstrom": 11.897, "positions_angstrom": {"Al": [[6.124, 5.727, 1.881], [3.899, 3.911, 0.396], [2.743, 8.97, 9.507], [9.027, 2.504, 4.179]], "Ge": [[8.236, 4.213, 8.755], [11.419, 9.476, 1.131], [1.008, 11.413, 5.043], [5.089, 10.55, 10.768], [6.403, 0.913, 3.137], [9.208, 0.759, 1.794], [9.405, 10.461, 8.847], [6.456, 10.417, 4.984]], "O": [[8.405, 3.85, 4.947], [0.1, 8.188, 7.595], [7.478, 0.509, 10.586], [6.994, 6.023, 0.45], [6.538, 6.982, 2.974], [10.223, 1.843, 0.91], [8.882, 8.118, 3.699], [11.689, 4.004, 1.385], [5.867, 10.415, 9.176], [4.467, 4.152, 10.688], [1.413, 11.156, 3.372], [7.694, 6.355, 5.273], [6.511, 7.411, 7.842], [1.661, 7.047, 5.761], [8.08, 2.538, 9.07], [7.257, 11.418, 3.813], [5.174, 6.592, 10.554], [1.751, 5.465, 2.436], [0.678, 1.548, 2.103], [11.08, 10.483, 8.448], [9.856, 10.237, 4.968], [5.529, 2.081, 4.076], [9.035, 1.04, 5.129], [6.286, 4.199, 2.699], [9.265, 6.806, 8.328], [4.826, 10.985, 4.66], [6.235, 0.856, 8.221], [4.579, 5.574, 8.31], [6.815, 10.8, 6.636], [11.205, 9.187, 2.91], [2.553, 11.889, 5.653], [8.418, 11.403, 0.947], [5.49, 0.218, 1.861], [3.411, 6.926, 3.814], [2.861, 0.279, 1.417], [6.552, 10.137, 11.663], [0.492, 10.99, 0.991], [1.805, 10.057, 8.48], [1.47, 8.07, 10.306], [7.978, 1.759, 2.693], [11.061, 7.803, 5.126], [10.142, 11.806, 2.974], [4.293, 10.994, 7.225], [3.813, 4.236, 3.752], [4.402, 7.047, 6.19], [6.637, 8.728, 4.874], [7.349, 5.011, 10.0], [3.147, 9.201, 5.43], [7.486, 4.67, 7.279], [0.75, 6.072, 0.034], [3.671, 9.633, 10.836], [9.098, 10.321, 10.581], [0.555, 10.118, 6.111], [8.448, 9.191, 8.151], [8.791, 0.114, 8.352], [4.279, 5.488, 1.563], [4.612, 0.265, 11.313], [11.355, 5.88, 6.905], [9.972, 4.405, 8.691], [10.502, 2.734, 3.332], [3.917, 8.135, 8.491], [11.502, 0.508, 5.151], [11.745, 6.128, 9.503], [5.866, 4.388, 5.31], [7.601, 7.583, 10.198], [4.448, 2.415, 1.025], [2.193, 3.874, 0.409], [2.536, 5.759, 9.974]], "Si": [[1.356, 0.074, 1.961], [5.369, 3.72, 3.925], [10.619, 5.866, 8.372], [10.062, 11.826, 4.619], [3.661, 10.715, 5.761], [7.387, 4.816, 5.692], [11.305, 2.559, 1.963], [7.933, 7.727, 8.608], [3.285, 5.555, 2.932], [3.148, 7.559, 5.312], [6.773, 6.305, 10.805], [4.879, 7.09, 7.752], [5.776, 11.246, 7.801], [7.865, 11.037, 11.369], [4.3, 0.838, 0.905], [1.123, 4.855, 1.038], [1.154, 6.519, 10.408], [7.636, 1.033, 9.047], [10.256, 8.831, 4.175], [7.442, 7.506, 4.162], [0.131, 7.23, 6.288], [0.45, 9.766, 7.708], [4.141, 5.488, 9.875]]}}, "structure_relaxed_by_dft": {"cubic_cell_side_angstrom": 11.706, "positions_angstrom": {"Al": [[6.001, 5.616, 1.93], [3.799, 3.798, 0.399], [2.767, 8.854, 9.295], [8.54, 2.445, 3.998]], "Ge": [[8.179, 4.101, 8.783], [10.437, 10.341, 1.679], [1.064, 11.305, 4.843], [5.151, 10.269, 10.617], [5.948, 0.52, 3.208], [8.916, 0.999, 1.713], [9.398, 10.303, 8.658], [6.596, 10.216, 5.013]], "O": [[8.26, 3.801, 4.902], [0.053, 8.142, 7.395], [7.565, 0.379, 10.726], [6.947, 6.108, 0.598], [6.226, 6.79, 3.165], [9.98, 1.737, 0.543], [8.554, 7.886, 3.885], [11.338, 4.064, 1.268], [5.969, 10.191, 9.035], [4.472, 4.06, 10.552], [1.15, 10.991, 3.114], [7.426, 6.154, 5.484], [6.476, 7.303, 7.741], [1.741, 7.023, 5.697], [8.06, 2.529, 9.477], [7.237, 11.007, 3.592], [5.177, 6.541, 10.429], [1.64, 5.358, 2.428], [0.53, 1.612, 1.933], [11.029, 10.517, 8.162], [9.717, 10.081, 4.835], [5.32, 1.908, 4.046], [8.796, 1.012, 4.954], [6.176, 4.053, 2.711], [9.138, 6.609, 8.171], [5.002, 10.973, 4.564], [6.229, 0.929, 8.366], [4.587, 5.466, 8.189], [6.932, 10.869, 6.573], [10.51, 8.89, 2.556], [2.649, 0.102, 5.309], [8.803, 10.928, 0.975], [5.085, 11.631, 1.853], [3.36, 6.857, 3.678], [2.596, 0.212, 1.023], [6.589, 9.83, 11.608], [0.081, 10.938, 0.795], [1.928, 9.974, 8.213], [1.41, 8.047, 10.026], [7.5, 1.586, 2.551], [11.021, 7.697, 4.854], [10.001, 11.667, 2.859], [4.383, 10.972, 7.072], [3.67, 4.122, 3.714], [4.444, 6.882, 6.017], [6.407, 8.537, 5.118], [7.405, 5.038, 9.992], [3.301, 9.144, 5.249], [7.268, 4.234, 7.332], [0.745, 6.104, 0.034], [3.72, 9.376, 10.675], [9.17, 9.959, 10.393], [0.664, 9.984, 5.867], [8.481, 9.04, 7.904], [8.741, 0.184, 8.402], [4.185, 5.334, 1.527], [4.672, 0.215, 11.031], [11.214, 5.785, 6.688], [9.894, 4.225, 8.462], [9.86, 2.517, 2.846], [3.899, 8.039, 8.255], [11.35, 0.597, 5.032], [11.626, 5.988, 9.288], [5.683, 4.131, 5.327], [7.588, 7.595, 10.074], [4.308, 2.278, 1.036], [2.079, 3.8, 0.385], [2.577, 5.741, 9.869]], "Si": [[1.169, 0.131, 1.71], [5.204, 3.555, 3.898], [10.51, 5.702, 8.169], [9.922, 11.68, 4.585], [3.755, 10.659, 5.615], [7.17, 4.583, 5.776], [10.964, 2.572, 1.632], [7.89, 7.623, 8.469], [3.187, 5.451, 2.883], [3.214, 7.49, 5.178], [6.769, 6.329, 10.739], [4.87, 6.964, 7.596], [5.839, 11.176, 7.753], [7.948, 10.598, 11.231], [4.14, 0.725, 0.768], [1.049, 4.847, 0.987], [1.17, 6.493, 10.207], [7.624, 1.045, 9.214], [9.95, 8.604, 4.106], [7.121, 7.267, 4.37], [0.189, 7.147, 6.123], [0.553, 9.685, 7.49], [4.167, 5.415, 9.758]]}}, "run_times": ["melt and quench on the learned potential PET-MAD-S 1.6 (with VASP's single points, to correct its pressure), 6 runs (98 to 103 atoms): 6,297 to 9,189 s each on 4 vCPUs (AMD EPYC).", "r²SCAN+rVV10 relaxation in VASP, 6 runs (98 to 103 atoms): 669 to 36,775 s each on 16 vCPUs (AMD EPYC, Intel Xeon).", "r²SCAN response to a field in VASP, 3 runs (98 to 100 atoms): 732 to 1,142 s each on 16 vCPUs (AMD EPYC, Intel Xeon).", "r²SCAN response to a field in VASP (again, by damped steps, as the Born charges had missed their sum rule), 2 runs (98 to 100 atoms): 2,256 to 2,468 s each on 16 vCPUs (AMD EPYC).", "r²SCAN+rVV10 force constants in VASP, 3 runs (98 to 100 atoms): 1,102 to 1,390 s each on 16 vCPUs (AMD EPYC).", "r²SCAN+rVV10 elastic constants in VASP, 5 runs (98 to 103 atoms): 1,553 to 3,654 s each on 16 vCPUs (AMD EPYC, Intel Xeon).", "HSE06 levels in VASP, 3 runs (98 to 100 atoms): 218 to 270 s each on 16 vCPUs (AMD EPYC).", "r²SCAN optical spectrum in VASP, 3 runs (98 to 100 atoms): 310 to 752 s each on 16 vCPUs (AMD EPYC)."]}